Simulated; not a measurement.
{"material": "amorphous Be₁O₀.₆₁N₀.₂₆ on monolayer WSe₂", "family": "amorphous insulators on monolayer channels", "design": {"channel": "WSe2", "host": "Be", "guest": null, "share": 0.1, "nitrogen": 0.3}, "what": "band alignment of amorphous Be₁O₀.₆₁N₀.₂₆ and monolayer WSe₂, as the mean of 16 stacks", "method": "A stack is periodic, with one perfect trigonal prismatic sheet of 12 formula units between the two faces of a film of the insulator. The film was melted and quenched alone by the learned potential PET-MAD, with every mass set to 25 u, and four hydrogens on each face, which extra anions balance (two H₂O in an oxide). Restraints kept it within 21 Å, the anions apart, and each hydrogen on an anion near its face. That potential, with D3's dispersion, laid the sheet on the film and set the stack's height. Then r²SCAN+rVV10 relaxed its atoms for up to about eight steps at Γ, and r²SCAN at one other k-point lined up the sheet and the film's middle by the potentials at their atoms. The insulator's edges are medians over 6 cells of the glass alone, which PET-MAD quenched and r²SCAN relaxed. They are from PBE0 with 1/ε∞ of exact exchange, in one snapshot of PET-MAD's zero-point and 300 K vibrations. The sheet is cut from the 2H crystal, as r²SCAN+rVV10 relaxes that. Its edges are the free sheet's in HSE06, each moved as spin–orbit coupling moves r²SCAN's. The code is our DFT code, but for the crystal, the spin–orbit shifts and the glass's ε∞, which are VASP's. The optical permittivity is from r²SCAN in VASP.", "check_against_measurements": {"summary": "This method failed its check, against 20 barriers for holes by photoemission on MoS₂ and WS₂ of one or more layers. A change of insulator was 1.31 eV off (root mean square), where 0.5 was allowed and predicting no change gives 1.28. The values were 1.0 eV off, and the worst, one each of TiO₂ and ZnO, 2.5 eV. Three changes of channel on silica were 0.95 eV off, against 0.57. Six conduction edges by internal photoemission were from 0.4 eV too low to 1.4 eV too high. These figures are from before hydrogen was tethered to the anions in the melt. The channel's gap, which the barrier for electrons subtracts, is unchecked, as are the density, the permittivity and the bonds.", "properties": {}}, "caveats": ["The barriers rest on the dipoles of the film's faces, which the potential and the assumed amount of hydrogen set, and the standard errors leave that out. The potential feels no long-range field, and nothing keeps a film unpolarised. So a stack's barriers are for the film's middle, between faces whose own can differ by 2 eV. An insulator that is grown on a sheet may meet it quite differently, and its screening of the sheet's gap isn't included.", "A stack has a gap if r²SCAN gives it over 0.3 eV at its one k-point. The others are averaged in, and the mean is unsound if they are the majority.", "By our own rule, a cell is partly crystallised if its cations' strongest Bragg peak is over half a perfect crystal's. Glassy ones have 0.15 to 0.4 of it, and some lie between.", "The hybrid's gaps of these glasses can miss those of real films by about 2 eV either way. Silica's is 9.9 eV against a measured 8.9 (Afanas'ev and Stesmans, 2000).", "The quick quench leaves defects in some films, such as molecules of water, or silicon with under four anions."], "percent_of_stacks_with_a_gap": 100.0, "channel_gap_ev": 1.763, "values": {"electron_barrier_ev": 3.007, "hole_barrier_ev": 1.815, "insulator_gap_ev": 6.585, "density_g_cm3": 2.335, "optical_permittivity": 3.076}, "standard_errors_of_sampling": {"electron_barrier_ev": 0.129, "hole_barrier_ev": 0.113, "insulator_gap_ev": 0.084, "density_g_cm3": 0.017, "optical_permittivity": 0.021}, "standard_deviation_between_stacks_ev": 0.344, "with_the_glass_edges_from": {"r2scan": {"electron_barrier_ev": 2.457, "hole_barrier_ev": 0.475}, "hse06": {"electron_barrier_ev": 2.669, "hole_barrier_ev": 1.229}, "dielectric_dependent_pbe0_at_rest": {"electron_barrier_ev": 3.231, "hole_barrier_ev": 2.067}}, "partly_crystallised_but_counted_with_the_rest": {"stacks": "0 of 16", "cells_of_the_glass": "0 of 6"}, "estimate_for_four_sheets": {"how": "No such stack was calculated. Four free sheets' edges are placed by the potentials at their outermost sheet's atoms, in the monolayer's line-up. They are from a 6×6 k-mesh, which can widen the gap by about 0.1 eV.", "electron_barrier_ev": 3.123, "hole_barrier_ev": 1.872, "channel_gap_ev": 1.59}, "definitions": "The barrier for holes is the channel's valence edge less the insulator's, and that for electrons is the insulator's conduction edge less the channel's. By our own rule, the glass's valence edge passes over one filled level for every 20 anions, which in oxides usually puts it 0.2 to 0.7 eV under the highest, and with nitrogen can put it further. Its conduction edge passes over up to as many empty levels that are spread over fewer than ten atoms.", "run_times": ["r²SCAN and HSE06 on the channel in our DFT code, 2 runs (3 to 12 atoms): 24 to 45 s each on 16 vCPUs (AMD EPYC, Intel Xeon).", "melt, quench and vibrations of the glass with PET-MAD, 6 runs (161 atoms): 1,662 to 3,516 s each on 4 vCPUs (AMD EPYC, Intel Xeon).", "r²SCAN relaxation of the glass in our DFT code, 6 runs (161 atoms): 75 to 212 s each on 16 vCPUs (AMD EPYC).", "levels of the glass in our DFT code, once with HSE06 and twice with dielectric-dependent PBE0, 6 runs (161 atoms): 147 to 275 s each on 16 vCPUs (AMD EPYC).", "melt and quench of the film with PET-MAD, 16 runs (204 atoms): 2,471 to 4,709 s each on 4 vCPUs (AMD EPYC, Intel Xeon).", "relaxation of the sheet on the film with PET-MAD and D3, 16 runs (240 atoms): 630 to 1,949 s each on 4 vCPUs (AMD EPYC, Intel Xeon).", "r²SCAN+rVV10 relaxation of the stack in our DFT code, 16 runs (240 atoms): 73 to 220 s each on 16 vCPUs (AMD EPYC, Intel Xeon)."]}